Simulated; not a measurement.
{"formula": "Ta3Te2Se4", "space_group": "P-6m2", "property": "electron–phonon coupling and superconductivity", "method": {"name": "An attempt at harmonic phonons and their coupling to the electrons by linear response in r²SCAN, without spin–orbit coupling", "program": "dft", "known_error": "In our tests, several metals that have been made had an imaginary phonon in PBEsol, and of the 48 that didn't, three had one in r²SCAN."}, "notes": ["The run wasn't on the structure given, but on the one to which it relaxes again in r²SCAN without dispersion forces or moments.", "The remaining notes are on the crystal's structure and ground state.", "The magnetic orders were compared without spin–orbit coupling, which is strong on Ta, and can change which is lowest.", "r²SCAN+rVV10 can give a metal moments that are too large, or that the real one lacks, and can choose the wrong order."], "caution": "The crystal's structure or ground state is in some doubt; see the notes after the results.", "values": {"electron_phonon_coupling_lambda": null, "superconducting_temperature_K": null}, "structure": {"cell": {"a": 3.521, "c": 20.684}, "sites": [["Ta", "1a", 0, 0, 0], ["Ta", "2h", "1/3", "2/3", 0.3305], ["Te", "2h", "1/3", "2/3", 0.091], ["Se", "2g", 0, 0, 0.2509], ["Se", "2g", 0, 0, 0.41]], "relaxed_in": "r²SCAN+rVV10", "starting_structure": "a calculated one from the Alexandria database"}, "ground_state": {"method": "r²SCAN+rVV10", "program": "dft", "energy_above_hull_meV_per_atom": 45, "magnetic_order": "ferromagnetic", "kind_of_order_is_decided_in_this_method": false}, "notes_on_the_results": {"notes": ["No value is given. The ground state has moments, which a run in PBEsol didn't keep, and this calculation is of the crystal without them.", "In r²SCAN it has an imaginary harmonic phonon, of 8.9i meV at q = (0.5, 0, 0) in the reciprocal axes of the cell that is given. The crystal may distort, or be held by its atoms' own motion, or the functional may be wrong. In that phonon, Ta has 68% of the atoms' mean square displacement and Se 32%. That displacement is 74% in the plane of a and b and 26% along c. Of the mean square motion between Ta and its nearest neighbours (Te and Se), 5% is along the bonds and the rest across them.", "The remaining notes are on the crystal's structure and ground state.", "The crystal lies 45 meV per atom above another structure of this formula, one from our own calculations in space group C2/m.", "The magnetic order is undecided, since the lowest states are too close to rank with confidence.", "Spin–orbit coupling takes the ground state's density of states at the Fermi level from 0.47 to 0.66 per eV per atom. So large a change may come from a sharp peak, and is then unreliable."]}, "run_times": {"this_property": ["r²SCAN single point (9 atoms, 98 k-points): 10 s on 4 vCPUs (Intel Xeon).", "r²SCAN relaxation (9 atoms, 242 k-points, 6 steps): 55 s on 4 vCPUs (Intel Xeon).", "r²SCAN relaxation (9 atoms, 588 k-points, 5 steps): 22 s on 16 vCPUs (Intel Xeon).", "r²SCAN DFPT electron–phonon coupling with its ground state, Boltzmann resistivity and Eliashberg equations, stopped early after an imaginary phonon (9 atoms, 128 k-points, 16-point q-mesh): 3.8 min on 60 vCPUs (Intel Xeon).", "Together these used 4.0 vCPU-hours."]}}